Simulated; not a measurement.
{"formula": "Sr2AuSn3", "space_group": "Cm", "property": "electric field gradients and quadrupole couplings", "method": {"name": "r²SCAN", "program": "dft", "known_error": "These runs use's own PAW data, which differ from the ground state's."}, "notes": ["The gradients are for atoms at rest. Vzz is the tensor's principal value of largest size. A coupling is the size of eQVzz/h, for the isotope's tabulated quadrupole moment Q (Stone, IAEA, INDC(NDS)-0833, 2021). A site's number counts its element's sites in the structure's order.", "Spin–orbit coupling is left out, which can move the gradients at and beside Au and Sn. In our tests it moved some heavy elements' by next to nothing, and Bi's in Bi₂Se₃ by over half."], "caution": "Some of these results are doubtful; see the notes after them.", "structure": {"cell": {"a": 11.718, "b": 4.952, "c": 7.854, "beta": 131.42}, "sites": [["Sr", "2a", 0, 0, 0], ["Sr", "2a", 0.1131, 0, 0.6103], ["Au", "2a", 0.386, 0, 0.5778], ["Sn", "2a", 0.3922, 0, 0.2124], ["Sn", "2a", 0.6927, 0, 0.9837], ["Sn", "2a", 0.7316, 0, 0.4104]], "relaxed_in": "r²SCAN", "starting_structure": "a calculated one from the Alexandria database"}, "values": {"sites": {"Sr1": {"Vzz_1e21_V_per_m2": -0.63, "asymmetry": 0.69, "isotope": "87Sr", "quadrupole_coupling_size_MHz": 4.64, "highest_NQR_line_MHz": 0.741}, "Sr2": {"Vzz_1e21_V_per_m2": 2.68, "asymmetry": 0.47, "isotope": "87Sr", "quadrupole_coupling_size_MHz": 19.8, "highest_NQR_line_MHz": 3.24}, "Au": {"Vzz_1e21_V_per_m2": -7.13, "asymmetry": 0.4, "Vzz_axis": "along b", "isotope": "197Au", "quadrupole_coupling_size_MHz": 94.2, "highest_NQR_line_MHz": 48.4}, "Sn1": {"Vzz_1e21_V_per_m2": -12.5, "asymmetry": 0.28}, "Sn2": {"Vzz_1e21_V_per_m2": -4.92, "asymmetry": 0.84}, "Sn3": {"Vzz_1e21_V_per_m2": 14.1, "asymmetry": 0.73}}}, "ground_state": {"method": "r²SCAN", "program": "dft", "energy_above_hull_meV_per_atom": 86, "magnetic_order": "none"}, "notes_on_the_results": {"notes": ["By Löwdin's projections in the DFT code, Au's d orbitals hold 9.64 electrons, and dxy + dx²−y² − (dxz + dyz)/2 − dz² is +0.02, with z along the axis of Vzz. These counts move charge from anions to cations, so they compare only between sites with like neighbours, and to about 0.03 electron. A positive imbalance makes Vzz more positive, but uneven p orbitals, which aren't counted, often outweigh it.", "The gradient at Au is less sure than the known error says. Those of linear gold(I) were 11 to 38% too small, and those of square-planar gold(III) up to 1.9 mm/s off, most of all where the measured one is near zero.", "At Sr1, Sr2, Sn1, Sn2 and Sn3, a coarser mesh of k-points may change the gradient by up to a quarter, or by 0.04 × 10²¹ V/m² where it is small.", "Where the asymmetry is near 1, Vzz's sign and axis say little.", "The remaining notes are on the crystal's structure and ground state.", "Another structure of this formula, one from Alexandria in space group Fmmm, lies 55 meV per atom below the crystal."]}, "run_times": {"this_property": ["r²SCAN single point with electric field gradients (6 atoms, 2,673 k-points): 82 s on 16 vCPUs (Intel Xeon).", "r²SCAN single point with electric field gradients on a coarser k-mesh as a check (6 atoms, 1,176 k-points): 95 s on 4 vCPUs (Intel Xeon).", "r²SCAN single point (6 atoms, 560 k-points): 95 s on 4 vCPUs (Intel Xeon).", "Together these used 35 vCPU-minutes."]}}